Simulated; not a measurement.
{"material": "amorphous Zr₀.₉Al₀.₁O₁.₉₅ on 3C-SiC", "family": "amorphous insulators on silicon, germanium and other cubic channels", "design": {"channel": "3C-SiC", "host": "Zr", "guest": "Al", "share": 0.1, "nitrogen": 0}, "what": "one periodic stack of amorphous Zr₀.₉Al₀.₁O₁.₉₅ and 3C-SiC(001), with two interfaces", "formula": "Al2Zr22C60O67Si70", "method": "A stack is periodic, with two abrupt interfaces on 3C-SiC(001), and has no native oxide, interlayer, hydrogen or fixed charge. Both of the channel's faces end in Si. The insulator has just enough extra anions to take the electrons of the faces' cut bonds. The insulator was melted and quenched between the faces by the learned potential PET-MAD, with every mass set to 25 u, under restraints that keep the channel whole, its back bonds free of anions, the anions apart and the film unpolarised. Then r²SCAN relaxed it for up to about eight steps at one k-point, with the channel's inner planes held, and lined up the two sides by the potentials at their atoms. The insulator's edges are medians over 6 cells of the glass alone, which PET-MAD quenched and r²SCAN relaxed. They are from PBE0 with 1/ε∞ of exact exchange, in one snapshot of PET-MAD's zero-point and 300 K vibrations. The channel's edges are HSE06's at r²SCAN's lattice, with the valence edge raised as spin–orbit coupling raises r²SCAN's. The code is our DFT code, but for the channel's lattice and spin–orbit shift and the glass's ε∞, which are VASP's.", "check_against_measurements": {"summary": "This method failed its check, against internal photoemission from one group on 12 channels and photoemission from seven groups on silicon. Between channels, a change in the insulator's conduction edge over the channel's valence edge was 0.68 eV off (root mean square), where 0.5 was allowed and predicting no change gives 0.70. A change of insulator was 0.69 eV off for electrons, against 0.64, and 0.87 for holes, against 0.92. Without silica, both were about twice as far off as predicting no change. Against internal photoemission, the conduction edges of insulators other than silica lay 0.5 eV too low on silicon, on average, and 0.5 eV too high on germanium. Barriers for holes were 0.7 eV too high on average, and Al₂O₃'s and HfO₂'s on silicon 0.9 to 2.3 eV too high. Nine of the alloy channels weren't compared, SiGe among them. The channel's gap, which the barrier for electrons subtracts, is unchecked, as are the density, the permittivity and the bonds.", "properties": {}}, "caveats": ["The potential feels no long-range field, and it sets where the ions near the interface end up, and so the interface's dipole. Melting eight pairs again in r²SCAN moved their mean barriers by up to 0.7 eV, and the standard errors leave that out.", "A stack has a gap if r²SCAN gives it over 0.3 eV at its one k-point. The others are averaged in, and the mean is unsound if they are the majority.", "By our own rule, a cell is partly crystallised if its cations' strongest Bragg peak is over half a perfect crystal's. Glassy ones have 0.15 to 0.4 of it, and some lie between.", "The hybrid's gaps of these glasses can miss those of real films by about 2 eV either way. Silica's is 9.9 eV against a measured 8.9 (Afanas'ev and Stesmans, 2000)."], "this_stack": {"electron_barrier_ev": 2.825, "hole_barrier_ev": 0.598, "r2scan_gap_at_one_k_point_ev": 2.7}, "mean_of_all_stacks": {"electron_barrier_ev": 2.302, "hole_barrier_ev": 1.122, "percent_with_a_gap": 100.0}, "partly_crystallised": false, "strongest_bragg_peak_of_the_cations": 0.353, "mean_atom_of_the_channel_faces": {"bonds_to_insulator_anions": 2.05, "bonds_to_insulator_cations": 0.0, "bonds_along_the_face": 0.0, "share_with_under_four_bonds": 0.0}, "largest_force_left_ev_angstrom": 0.09, "quench_ps": 13.8, "structure_from_learned_potential": {"lattice_angstrom": [[8.708, 4.354, 0.0], [-4.354, 8.708, 0.0], [0.0, 0.0, 28.555]], "sites_fractional": [["Si", 0.9961, 0.0004, 0.4552], ["Si", 0.2856, 0.0991, 0.4539], ["Si", 0.1993, 0.4019, 0.4564], ["Si", 0.4909, 0.4945, 0.4536], ["Si", 0.4186, 0.8032, 0.4525], ["Si", 0.7038, 0.8989, 0.4542], ["Si", 0.6078, 0.1845, 0.4678], ["Si", 0.9054, 0.3069, 0.4561], ["Si", 0.7718, 0.5913, 0.4551], ["Si", 0.1264, 0.7216, 0.4641], ["C", 0.2457, 0.2528, 0.418], ["C", 0.3512, 0.9516, 0.4179], ["C", 0.4509, 0.6478, 0.4166], ["C", 0.5491, 0.3394, 0.4224], ["C", 0.651, 0.0517, 0.4203], ["C", 0.7478, 0.7476, 0.4177], ["C", 0.8462, 0.4506, 0.4184], ["C", 0.9474, 0.1523, 0.4192], ["C", 0.0526, 0.8491, 0.4206], ["C", 0.1487, 0.5592, 0.4235], ["Si", 0.0974, 0.2009, 0.3803], ["Si", 0.2004, 0.8994, 0.3805], ["Si", 0.2976, 0.6012, 0.381], ["Si", 0.4007, 0.2972, 0.3817], ["Si", 0.5017, 0.0032, 0.3809], ["Si", 0.6001, 0.6994, 0.3792], ["Si", 0.6969, 0.3954, 0.3816], ["Si", 0.7984, 0.1016, 0.3811], ["Si", 0.9017, 0.797, 0.3816], ["Si", 0.9987, 0.5045, 0.3825], ["C", 0.15, 0.05, 0.3431], ["C", 0.45, 0.15, 0.3431], ["C", 0.35, 0.45, 0.3431], ["C", 0.65, 0.55, 0.3431], ["C", 0.55, 0.85, 0.3431], ["C", 0.85, 0.95, 0.3431], ["C", 0.75, 0.25, 0.3431], ["C", 0.05, 0.35, 0.3431], ["C", 0.95, 0.65, 0.3431], ["C", 0.25, 0.75, 0.3431], ["Si", 0.0, 0.0, 0.305], ["Si", 0.3, 0.1, 0.305], ["Si", 0.2, 0.4, 0.305], ["Si", 0.5, 0.5, 0.305], ["Si", 0.4, 0.8, 0.305], ["Si", 0.7, 0.9, 0.305], ["Si", 0.6, 0.2, 0.305], ["Si", 0.9, 0.3, 0.305], ["Si", 0.8, 0.6, 0.305], ["Si", 0.1, 0.7, 0.305], ["C", 0.25, 0.25, 0.2668], ["C", 0.35, 0.95, 0.2668], ["C", 0.45, 0.65, 0.2668], ["C", 0.55, 0.35, 0.2668], ["C", 0.65, 0.05, 0.2668], ["C", 0.75, 0.75, 0.2668], ["C", 0.85, 0.45, 0.2668], ["C", 0.95, 0.15, 0.2668], ["C", 0.05, 0.85, 0.2668], ["C", 0.15, 0.55, 0.2668], ["Si", 0.1, 0.2, 0.2287], ["Si", 0.2, 0.9, 0.2287], ["Si", 0.3, 0.6, 0.2287], ["Si", 0.4, 0.3, 0.2287], ["Si", 0.5, 1.0, 0.2287], ["Si", 0.6, 0.7, 0.2287], ["Si", 0.7, 0.4, 0.2287], ["Si", 0.8, 0.1, 0.2287], ["Si", 0.9, 0.8, 0.2287], ["Si", 1.0, 0.5, 0.2287], ["C", 0.15, 0.05, 0.1906], ["C", 0.45, 0.15, 0.1906], ["C", 0.35, 0.45, 0.1906], ["C", 0.65, 0.55, 0.1906], ["C", 0.55, 0.85, 0.1906], ["C", 0.85, 0.95, 0.1906], ["C", 0.75, 0.25, 0.1906], ["C", 0.05, 0.35, 0.1906], ["C", 0.95, 0.65, 0.1906], ["C", 0.25, 0.75, 0.1906], ["Si", 0.0, 0.0, 0.1525], ["Si", 0.3, 0.1, 0.1525], ["Si", 0.2, 0.4, 0.1525], ["Si", 0.5, 0.5, 0.1525], ["Si", 0.4, 0.8, 0.1525], ["Si", 0.7, 0.9, 0.1525], ["Si", 0.6, 0.2, 0.1525], ["Si", 0.9, 0.3, 0.1525], ["Si", 0.8, 0.6, 0.1525], ["Si", 0.1, 0.7, 0.1525], ["C", 0.25, 0.25, 0.1144], ["C", 0.35, 0.95, 0.1144], ["C", 0.45, 0.65, 0.1144], ["C", 0.55, 0.35, 0.1144], ["C", 0.65, 0.05, 0.1144], ["C", 0.75, 0.75, 0.1144], ["C", 0.85, 0.45, 0.1144], ["C", 0.95, 0.15, 0.1144], ["C", 0.05, 0.85, 0.1144], ["C", 0.15, 0.55, 0.1144], ["Si", 0.1002, 0.199, 0.0765], ["Si", 0.1996, 0.9017, 0.0766], ["Si", 0.2982, 0.6032, 0.0771], ["Si", 0.3996, 0.3024, 0.0764], ["Si", 0.5043, 0.0031, 0.0744], ["Si", 0.6012, 0.7019, 0.0765], ["Si", 0.6999, 0.3988, 0.0776], ["Si", 0.7962, 0.0974, 0.0745], ["Si", 0.8995, 0.7978, 0.0758], ["Si", 0.0013, 0.4971, 0.077], ["C", 0.1508, 0.0503, 0.0376], ["C", 0.4531, 0.1569, 0.0359], ["C", 0.3469, 0.455, 0.0393], ["C", 0.65, 0.5486, 0.0397], ["C", 0.5561, 0.8511, 0.0351], ["C", 0.8469, 0.9434, 0.0343], ["C", 0.7472, 0.2527, 0.038], ["C", 0.0499, 0.3474, 0.0382], ["C", 0.9516, 0.645, 0.0386], ["C", 0.2491, 0.7533, 0.0384], ["Si", 0.0019, 0.9964, 0.0003], ["Si", 0.3005, 0.1051, 0.0006], ["Si", 0.1984, 0.4019, 0.0015], ["Si", 0.4935, 0.5181, 0.004], ["Si", 0.3974, 0.8088, 0.0017], ["Si", 0.711, 0.8664, 0.9929], ["Si", 0.5947, 0.2322, 0.9974], ["Si", 0.9012, 0.2904, 0.0012], ["Si", 0.8066, 0.5765, 0.0031], ["Si", 0.1004, 0.699, 0.0013], ["O", 0.5596, 0.5671, 0.8946], ["O", 0.8404, 0.6656, 0.7166], ["O", 0.1338, 0.695, 0.6983], ["Zr", 0.7113, 0.5315, 0.6638], ["Zr", 0.3011, 0.8316, 0.7173], ["O", 0.5342, 0.2295, 0.7693], ["Zr", 0.0953, 0.3797, 0.5954], ["O", 0.8791, 0.6277, 0.4937], ["O", 0.6733, 0.1439, 0.6951], ["O", 0.7991, 0.3392, 0.6428], ["O", 0.9197, 0.1794, 0.7327], ["O", 0.1414, 0.0505, 0.4809], ["O", 0.5669, 0.4094, 0.698], ["O", 0.5724, 0.8846, 0.8604], ["O", 0.8496, 0.9482, 0.4833], ["Zr", 0.5245, 0.479, 0.7638], ["O", 0.3509, 0.956, 0.974], ["O", 0.7478, 0.1482, 0.8432], ["O", 0.6323, 0.6599, 0.7658], ["O", 0.2521, 0.2555, 0.9743], ["O", 0.0448, 0.9885, 0.6806], ["O", 0.8809, 0.6241, 0.6296], ["O", 0.5305, 0.3814, 0.9719], ["O", 0.4156, 0.1505, 0.4853], ["O", 0.2656, 0.1135, 0.7063], ["Al", 0.5793, 0.7747, 0.5997], ["O", 0.0736, 0.7574, 0.5174], ["O", 0.7364, 0.411, 0.7806], ["Zr", 0.2424, 0.5133, 0.6952], ["O", 0.9532, 0.1452, 0.9743], ["O", 0.6069, 0.7179, 0.6577], ["O", 0.768, 0.2695, 0.4879], ["O", 0.2884, 0.7595, 0.4852], ["O", 0.627, 0.5452, 0.483], ["Zr", 0.2075, 0.06, 0.6363], ["O", 0.8531, 0.4362, 0.9739], ["O", 0.4013, 0.1585, 0.6329], ["O", 0.3821, 0.6489, 0.7318], ["O", 0.6518, 0.1545, 0.9536], ["O", 0.799, 0.9153, 0.6705], ["O", 0.0915, 0.4186, 0.6617], ["O", 0.7467, 0.9653, 0.767], ["O", 0.4136, 0.4532, 0.8224], ["O", 0.1908, 0.5707, 0.5745], ["Zr", 0.6699, 0.7325, 0.8893], ["O", 0.5604, 0.8444, 0.4809], ["Zr", 0.7365, 0.1734, 0.7742], ["O", 0.3071, 0.3845, 0.7443], ["O", 0.1731, 0.9041, 0.7656], ["Zr", 0.436, 0.1248, 0.563], ["O", 0.6851, 0.9111, 0.9391], ["Zr", 0.9156, 0.6744, 0.5617], ["Zr", 0.1993, 0.3984, 0.8125], ["O", 0.5479, 0.9548, 0.5888], ["Zr", 0.7453, 0.3328, 0.5754], ["O", 0.1504, 0.5507, 0.9752], ["Zr", 0.2365, 0.783, 0.5729], ["Zr", 0.8635, 0.1215, 0.6633], ["Al", 0.7091, 0.9862, 0.5608], ["O", 0.2666, 0.9985, 0.5662], ["Zr", 0.847, 0.5814, 0.7855], ["O", 0.6256, 0.0854, 0.5165], ["O", 0.4689, 0.21, 0.8826], ["O", 0.274, 0.3049, 0.5675], ["Zr", 0.9653, 0.7804, 0.6693], ["O", 0.28, 0.8581, 0.6433], ["O", 0.7441, 0.8045, 0.5659], ["O", 0.2278, 0.4157, 0.8821], ["O", 0.4809, 0.9451, 0.7183], ["O", 0.6377, 0.513, 0.5963], ["O", 0.0509, 0.8465, 0.9739], ["O", 0.038, 0.8125, 0.6008], ["Zr", 0.4276, 0.4046, 0.8908], ["O", 0.7852, 0.1216, 0.591], ["Zr", 0.1069, 0.0894, 0.7507], ["O", 0.7597, 0.7066, 0.9705], ["Zr", 0.66, 0.8383, 0.7238], ["O", 0.044, 0.5133, 0.7891], ["O", 0.9178, 0.4438, 0.5608], ["O", 0.3681, 0.4788, 0.6418], ["O", 0.0545, 0.3504, 0.4827], ["O", 0.4449, 0.6607, 0.9755], ["O", 0.5401, 0.3117, 0.555], ["Zr", 0.4102, 0.4768, 0.577], ["O", 0.3473, 0.4543, 0.4844], ["O", 0.8161, 0.6783, 0.8454], ["Zr", 0.4785, 0.1878, 0.7037], ["O", 0.1405, 0.2085, 0.8046], ["Zr", 0.6167, 0.072, 0.8876], ["O", 0.045, 0.1792, 0.6168], ["O", 0.4346, 0.6964, 0.5716]]}, "structure_after_r2scan": {"lattice_angstrom": [[8.708, 4.354, 0.0], [-4.354, 8.708, 0.0], [0.0, 0.0, 28.555]], "sites_fractional": [["Si", 0.9982, 0.0004, 0.4554], ["Si", 0.288, 0.0987, 0.4543], ["Si", 0.2003, 0.4014, 0.4563], ["Si", 0.4911, 0.494, 0.4534], ["Si", 0.4192, 0.8027, 0.4527], ["Si", 0.7049, 0.8985, 0.4544], ["Si", 0.6081, 0.1817, 0.4682], ["Si", 0.9062, 0.3065, 0.4562], ["Si", 0.7724, 0.5909, 0.456], ["Si", 0.1279, 0.7198, 0.4644], ["C", 0.247, 0.252, 0.4183], ["C", 0.3522, 0.9512, 0.4181], ["C", 0.4513, 0.648, 0.4166], ["C", 0.5499, 0.3387, 0.4224], ["C", 0.652, 0.0512, 0.4204], ["C", 0.749, 0.7468, 0.4182], ["C", 0.8467, 0.4505, 0.4188], ["C", 0.9484, 0.152, 0.4194], ["C", 0.0536, 0.8484, 0.421], ["C", 0.1498, 0.5589, 0.4235], ["Si", 0.0982, 0.2009, 0.3807], ["Si", 0.2011, 0.8994, 0.3809], ["Si", 0.2982, 0.6015, 0.3812], ["Si", 0.4014, 0.297, 0.382], ["Si", 0.5024, 0.0031, 0.3812], ["Si", 0.6007, 0.6994, 0.3795], ["Si", 0.6974, 0.3955, 0.382], ["Si", 0.799, 0.1015, 0.3814], ["Si", 0.9022, 0.7968, 0.382], ["Si", 0.9989, 0.5044, 0.3828], ["C", 0.15, 0.05, 0.3431], ["C", 0.45, 0.15, 0.3431], ["C", 0.35, 0.45, 0.3431], ["C", 0.65, 0.55, 0.3431], ["C", 0.55, 0.85, 0.3431], ["C", 0.85, 0.95, 0.3431], ["C", 0.75, 0.25, 0.3431], ["C", 0.05, 0.35, 0.3431], ["C", 0.95, 0.65, 0.3431], ["C", 0.25, 0.75, 0.3431], ["Si", 0.0, 0.0, 0.305], ["Si", 0.3, 0.1, 0.305], ["Si", 0.2, 0.4, 0.305], ["Si", 0.5, 0.5, 0.305], ["Si", 0.4, 0.8, 0.305], ["Si", 0.7, 0.9, 0.305], ["Si", 0.6, 0.2, 0.305], ["Si", 0.9, 0.3, 0.305], ["Si", 0.8, 0.6, 0.305], ["Si", 0.1, 0.7, 0.305], ["C", 0.25, 0.25, 0.2668], ["C", 0.35, 0.95, 0.2668], ["C", 0.45, 0.65, 0.2668], ["C", 0.55, 0.35, 0.2668], ["C", 0.65, 0.05, 0.2668], ["C", 0.75, 0.75, 0.2668], ["C", 0.85, 0.45, 0.2668], ["C", 0.95, 0.15, 0.2668], ["C", 0.05, 0.85, 0.2668], ["C", 0.15, 0.55, 0.2668], ["Si", 0.1, 0.2, 0.2287], ["Si", 0.2, 0.9, 0.2287], ["Si", 0.3, 0.6, 0.2287], ["Si", 0.4, 0.3, 0.2287], ["Si", 0.5, 1.0, 0.2287], ["Si", 0.6, 0.7, 0.2287], ["Si", 0.7, 0.4, 0.2287], ["Si", 0.8, 0.1, 0.2287], ["Si", 0.9, 0.8, 0.2287], ["Si", 1.0, 0.5, 0.2287], ["C", 0.15, 0.05, 0.1906], ["C", 0.45, 0.15, 0.1906], ["C", 0.35, 0.45, 0.1906], ["C", 0.65, 0.55, 0.1906], ["C", 0.55, 0.85, 0.1906], ["C", 0.85, 0.95, 0.1906], ["C", 0.75, 0.25, 0.1906], ["C", 0.05, 0.35, 0.1906], ["C", 0.95, 0.65, 0.1906], ["C", 0.25, 0.75, 0.1906], ["Si", 0.0, 0.0, 0.1525], ["Si", 0.3, 0.1, 0.1525], ["Si", 0.2, 0.4, 0.1525], ["Si", 0.5, 0.5, 0.1525], ["Si", 0.4, 0.8, 0.1525], ["Si", 0.7, 0.9, 0.1525], ["Si", 0.6, 0.2, 0.1525], ["Si", 0.9, 0.3, 0.1525], ["Si", 0.8, 0.6, 0.1525], ["Si", 0.1, 0.7, 0.1525], ["C", 0.25, 0.25, 0.1144], ["C", 0.35, 0.95, 0.1144], ["C", 0.45, 0.65, 0.1144], ["C", 0.55, 0.35, 0.1144], ["C", 0.65, 0.05, 0.1144], ["C", 0.75, 0.75, 0.1144], ["C", 0.85, 0.45, 0.1144], ["C", 0.95, 0.15, 0.1144], ["C", 0.05, 0.85, 0.1144], ["C", 0.15, 0.55, 0.1144], ["Si", 0.1003, 0.199, 0.0763], ["Si", 0.1997, 0.9014, 0.0765], ["Si", 0.2983, 0.6027, 0.0769], ["Si", 0.3997, 0.3022, 0.0762], ["Si", 0.5042, 0.0028, 0.0744], ["Si", 0.6014, 0.7016, 0.0764], ["Si", 0.6997, 0.3986, 0.0775], ["Si", 0.7963, 0.0973, 0.0745], ["Si", 0.8995, 0.7976, 0.0758], ["Si", 0.0015, 0.4971, 0.0768], ["C", 0.1507, 0.05, 0.0379], ["C", 0.453, 0.1561, 0.0363], ["C", 0.347, 0.4545, 0.0393], ["C", 0.6502, 0.5482, 0.0399], ["C", 0.5564, 0.8509, 0.0354], ["C", 0.8468, 0.9434, 0.0348], ["C", 0.747, 0.2521, 0.0383], ["C", 0.0499, 0.3474, 0.0383], ["C", 0.9515, 0.6449, 0.0389], ["C", 0.2491, 0.7528, 0.0387], ["Si", 0.0016, 0.9961, 0.0008], ["Si", 0.3005, 0.1044, 0.0011], ["Si", 0.1984, 0.4017, 0.0016], ["Si", 0.4941, 0.5171, 0.0041], ["Si", 0.3976, 0.808, 0.0021], ["Si", 0.7112, 0.8674, 0.9934], ["Si", 0.5949, 0.2299, 0.9978], ["Si", 0.9007, 0.2905, 0.0016], ["Si", 0.8065, 0.5765, 0.0036], ["Si", 0.1002, 0.6988, 0.0017], ["O", 0.5691, 0.565, 0.8971], ["O", 0.8547, 0.6709, 0.7204], ["O", 0.1471, 0.6898, 0.6999], ["Zr", 0.7167, 0.5243, 0.6627], ["Zr", 0.3137, 0.8258, 0.7185], ["O", 0.5434, 0.2231, 0.7702], ["Zr", 0.1056, 0.3748, 0.5967], ["O", 0.8747, 0.6242, 0.4964], ["O", 0.6848, 0.1402, 0.696], ["O", 0.8065, 0.3336, 0.6427], ["O", 0.9307, 0.1733, 0.7336], ["O", 0.1435, 0.0501, 0.4813], ["O", 0.5777, 0.405, 0.6995], ["O", 0.5766, 0.8803, 0.8606], ["O", 0.8519, 0.9478, 0.4833], ["Zr", 0.5352, 0.4756, 0.7647], ["O", 0.3511, 0.9552, 0.975], ["O", 0.7538, 0.1445, 0.8442], ["O", 0.6441, 0.6553, 0.7681], ["O", 0.2516, 0.2539, 0.9753], ["O", 0.0562, 0.9821, 0.6824], ["O", 0.8891, 0.6192, 0.6322], ["O", 0.5312, 0.3793, 0.9725], ["O", 0.4195, 0.1493, 0.4857], ["O", 0.2751, 0.1085, 0.7079], ["Al", 0.5856, 0.775, 0.6014], ["O", 0.0764, 0.7467, 0.5184], ["O", 0.747, 0.4061, 0.7818], ["Zr", 0.2555, 0.5085, 0.696], ["O", 0.9523, 0.1447, 0.9753], ["O", 0.6155, 0.7135, 0.6587], ["O", 0.7708, 0.2689, 0.4891], ["O", 0.29, 0.7593, 0.4859], ["O", 0.6261, 0.5443, 0.4829], ["Zr", 0.2173, 0.0533, 0.6379], ["O", 0.8524, 0.436, 0.9747], ["O", 0.4098, 0.1526, 0.6343], ["O", 0.3962, 0.6436, 0.7328], ["O", 0.6504, 0.1522, 0.9539], ["O", 0.8103, 0.9111, 0.6715], ["O", 0.1025, 0.4179, 0.6628], ["O", 0.7568, 0.9622, 0.7683], ["O", 0.4249, 0.4491, 0.8235], ["O", 0.2033, 0.5648, 0.5759], ["Zr", 0.6772, 0.7302, 0.8902], ["O", 0.5609, 0.8444, 0.4808], ["Zr", 0.7465, 0.1716, 0.775], ["O", 0.3159, 0.3817, 0.746], ["O", 0.1888, 0.8993, 0.7674], ["Zr", 0.441, 0.1228, 0.5638], ["O", 0.6886, 0.9111, 0.9393], ["Zr", 0.9192, 0.6688, 0.5635], ["Zr", 0.2096, 0.3943, 0.8138], ["O", 0.5555, 0.9539, 0.5902], ["Zr", 0.7548, 0.3256, 0.5748], ["O", 0.15, 0.551, 0.9759], ["Zr", 0.2433, 0.7773, 0.573], ["Zr", 0.8734, 0.1164, 0.6642], ["Al", 0.7156, 0.9838, 0.5613], ["O", 0.2733, 0.994, 0.5675], ["Zr", 0.8569, 0.5779, 0.7875], ["O", 0.6294, 0.0826, 0.5172], ["O", 0.4714, 0.2052, 0.8829], ["O", 0.2828, 0.2992, 0.5679], ["Zr", 0.9772, 0.7754, 0.6713], ["O", 0.2902, 0.8521, 0.6443], ["O", 0.7504, 0.8026, 0.5678], ["O", 0.2387, 0.4147, 0.8838], ["O", 0.4933, 0.9413, 0.7189], ["O", 0.6491, 0.5087, 0.596], ["O", 0.0506, 0.8465, 0.9748], ["O", 0.0475, 0.8046, 0.602], ["Zr", 0.4375, 0.4015, 0.8916], ["O", 0.7975, 0.1165, 0.5908], ["Zr", 0.118, 0.0829, 0.7525], ["O", 0.7605, 0.7071, 0.9712], ["Zr", 0.674, 0.8331, 0.7253], ["O", 0.0531, 0.5083, 0.7915], ["O", 0.9279, 0.439, 0.5625], ["O", 0.381, 0.4708, 0.6424], ["O", 0.0555, 0.3503, 0.4824], ["O", 0.4452, 0.6602, 0.9763], ["O", 0.5476, 0.3076, 0.5566], ["Zr", 0.4181, 0.4741, 0.5773], ["O", 0.3481, 0.453, 0.4842], ["O", 0.826, 0.6727, 0.8481], ["Zr", 0.4884, 0.1768, 0.7049], ["O", 0.1513, 0.204, 0.806], ["Zr", 0.6196, 0.068, 0.8875], ["O", 0.0562, 0.1758, 0.6193], ["O", 0.4434, 0.6937, 0.5732]]}, "definitions": "The barrier for holes is the channel's valence edge less the insulator's, and that for electrons is the insulator's conduction edge less the channel's. By our own rule, the glass's valence edge passes over one filled level for every 20 anions, which in oxides usually puts it 0.2 to 0.7 eV under the highest, and with nitrogen can put it further. Its conduction edge passes over up to as many empty levels that are spread over fewer than ten atoms.", "run_times": ["r²SCAN and HSE06 on the channel's crystal in our DFT code (8 atoms): 9 s on 16 vCPUs (AMD EPYC).", "melt, quench and vibrations of the glass with PET-MAD, 6 runs (103 atoms): 2,084 to 2,220 s each on 4 vCPUs (AMD EPYC).", "r²SCAN relaxation of the glass in our DFT code, 6 runs (103 atoms): 127 to 911 s each on 16 vCPUs (AMD EPYC, Intel Xeon).", "levels of the glass in our DFT code, once with HSE06 and twice with dielectric-dependent PBE0, 6 runs (103 atoms): 203 to 425 s each on 16 vCPUs (AMD EPYC, Intel Xeon).", "melt and quench of the insulator on the channel with PET-MAD, 10 runs (221 atoms): 503 to 1,249 s each on 16 vCPUs (AMD EPYC, Intel Xeon).", "r²SCAN relaxation of the stack in our DFT code, 10 runs (221 atoms): 75 to 328 s each on 16 vCPUs (AMD EPYC, Intel Xeon)."]}